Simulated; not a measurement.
{"property": "capture of carriers at a defect's level", "host": "α-quartz SiO₂", "formula": "SiO2", "space_group": "P3_221", "defect": "C on a site of O next to an interstitial F", "symbol": "C_O–F_i", "level": "(-2/-3)", "method": "Every value is calculated by DFT, and not measured, in our plane-wave PAW DFT code. Each is under its method's name: the screened hybrid HSE06; DD-r²SCAN, which is r²SCAN with a share of 1/ε∞ = 0.417 of unscreened exact exchange; the middle-range hybrid HISS; or plain r²SCAN, whose gap is too narrow. The cell has 144 sites, on r²SCAN's lattice, with one mean-value k-point and smooth cutoffs centred on 510 eV (HSE06 and HISS) and 570 eV (DD-r²SCAN and r²SCAN). Each charge's start came from a search of many sites, shapes and spins in r²SCAN and HSE06, on an earlier build. HSE06 relaxed those starts. To find two states that a downhill path joins, one charge's structure is then given the other charge and relaxed. Each method relaxed both states at those spins, and followed each along the line through the minima, with closed shells kept unpolarised. Lower electronic states were searched for at both minima's structures, and not at the other points. The points take a looser SCF tolerance than the default, which moved a test's energy by under 0.2 meV. Where the carrier leaves its orbital on the defect, the difference of the two curves is extended as a straight line. Levels have Kumagai and Oba's correction (Phys. Rev. B 89, 195205), and count from that method's own band edges. The ions beyond the cell are added, as a second vibration that a point charge displaces, to the relaxation energies, Huang–Rhys factors, light, barriers and cross-sections. Cross-sections follow Alkauskas, Yan and Van de Walle (Phys. Rev. B 90, 075202), on each method's anharmonic curves. All take HSE06's electron–phonon coupling with the bands within 26 meV of the edge, uncorrected for the cell's charge, and a point charge's Sommerfeld factor at HSE06's harmonic mean mass. That analysis is by our own code. There is no spin–orbit coupling, dispersion term, vibrational entropy or narrowing of the gap by vibrations.", "lab_check": {"result": "This kind missed most of the marks that were set before it was compared with measurements. Only its levels passed. The figures are HSE06's, mostly for Si, Ge and GaN, and no gate oxide or silicon nitride was checked.", "levels": "Passed in HSE06 and DD-r²SCAN, and missed in the other two. 55 of 57 were found, and missed by 0.13 eV on average (10% of the gap), and by up to 0.67. DD-r²SCAN's missed by 0.13, HISS's by 0.18 and r²SCAN's by 0.28. Differences within a host missed by 0.14 eV, which is 90% of their mean size, though those over 0.2 eV had the right sign in 93% of pairs. The only three in oxides (Ga₂O₃ and ZnO) were all about 0.4 eV too shallow (34 to 71% of their depth). HSE06's gaps of GaN and AlN are 8% too narrow, and the other hybrids' 5 to 16% too wide. Oxides' gaps may be further off.", "relaxation_energies": "Missed. 20 were too large by 0.17 eV on average (53% of the measured mean), as an offset and not a factor, and the other hybrids' were larger still. In GaN about 0.07 eV of that comes from how the measured ones are defined. Changes within a host were good to 28%, and those over 0.1 eV had the right sign in 96% of pairs. Ten phonon energies were 37% too low, largely as they leave out the ions beyond the cell.", "light": "Missed. All 16 energies were too low, by 0.45 eV on average (17%; DD-r²SCAN's missed by 12% and HISS's by 11%) and by up to 1.3 in ZnO, though changes over 0.2 eV within a host all had the right sign. Ten widths in GaN were within 11% on average, but their order was unreliable.", "cross_sections": "Missed badly. 30 of 44 got a value. The 16 that release under three times their relaxation energy were off by a median factor of 10, and by up to 10⁵. The other 14 were off by a median factor of about 6,000, and by up to 10¹⁰ or more, nearly all too low, as were all 7 at attractive centres.", "barriers": "Missed. The cross-sections' own had a value for only 11, which missed by 0.02 eV on average, or as much as their size. Of the 16 classical barriers on the curves, 8 were under 0.1 eV, and the rest were 0.12 to 2.3 eV. So a high barrier or a small cross-section here doesn't show that the real capture is slow."}, "known_error": "A random sample, of 69 levels of 25 defects, was repeated in HSE06 in a cell about twice as large, at one k-point. In gaps over 2 eV the levels moved by 0.3% of the gap on average, the relaxation energies by 1.5% of their mean and the barriers by 5% of theirs. In narrower gaps those were 1.3%, 7% and 27%, the last mostly in a few cases. Cross-sections typically moved under twofold, but at worst by over 10⁵ (in Ge). By the later, fuller set of those repeats, about one in nine distances between the minima, and one in seven Huang–Rhys factors, moved by 10% or more. Searching 26 crossings in all coordinates changed their barriers by about 20% of their mean, and lowered 5 by over 0.1 eV. In a small cell, VASP's HSE06 repeated 172 sums of the two relaxation energies to 0.3% of their mean in the wider gaps, and to 0.5% in the narrower. In one more it ended in another electronic state, and was 55% higher. A barrier that rests on an extended curve is rough. Searching 61 defects again, with three times the random moves, found a lower state at 7 of their 183 stable charges (4%).", "definitions": "Q is the mass-weighted distance along the straight line from the higher charge's minimum (x = 0) to the lower's (x = 1). A charge's relaxation energy is its energy at the other's structure above its own minimum. Its phonon energy is from the cell's curvature along Q about that minimum, and its Huang–Rhys factor counts the phonons in its relaxation. A barrier on the curves is the least classical energy at which the two states meet, with the carrier at its band's edge. Tunnelling or a crossing off the line can make a real activation energy far lower, and a repulsive centre's field adds to it. Marcus's is (released − λ)²/4λ, for the mean relaxation energy λ, where the two are within twofold. A capture is inverted if it releases more than the final charge's relaxation energy. Light's energies are vertical ones, between the level and that band's edge. They're given where they lie in the gap and both charges keep the carrier on the defect, and don't show that it glows. A width is at half height, for a Gaussian. It takes one vibration along the line for all those in the cell, and so is narrower than they would give wherever soft and stiff ones both take part. A cross-section is for direct capture by many phonons alone, into one final structure, and is the coefficient over √(3kT/m), with the density-of-states mass. It leaves out capture through excited or hydrogen-like states, other vibrations, Auger capture and light, so a real one can be far larger. The carrier is taken to be in its band, though many oxides trap holes by themselves. A host's atom between the sites, with an empty site beside it, has sometimes just swung aside by about 1 Å, with its bonds whole. A small v is a vacancy.", "notes_with_values_in_HSE06_unless_they_name_another_method": ["Some of these results are doubtful; see the notes after them."], "band_gap_eV": {"HSE06": 7.82, "DD-r²SCAN": 10.58, "HISS": 8.97, "r²SCAN": 6.61}, "level_above_valence_band_eV": {"HSE06": 6.27, "DD-r²SCAN": 8.34, "HISS": 7.19, "r²SCAN": 5.45}, "distance_between_the_minima_u½Å": {"HSE06": 9.83, "DD-r²SCAN": 10.34, "HISS": 10.17, "r²SCAN": 9.7}, "longest_move_of_an_atom_Å": {"HSE06": 1.36, "DD-r²SCAN": 1.39, "HISS": 1.38, "r²SCAN": 1.36}, "part_of_each_relaxation_energy_from_ions_beyond_the_cell_eV": 0.33, "states": [{"charge": -2, "net_spin_μB": 1, "structure_in_HSE06": "One F lies between the sites, with 1 Si at 1.70 Å. Those two atoms are 2.66 Å apart.", "relaxation_energy_eV": {"HSE06": 1.51, "DD-r²SCAN": 1.7, "HISS": 1.63, "r²SCAN": 1.44}, "phonon_energy_meV": {"HSE06": 68, "DD-r²SCAN": 69, "HISS": 68, "r²SCAN": 68}, "Huang_Rhys_factor": {"HSE06": 20.0, "DD-r²SCAN": 22.0, "HISS": 22.0, "r²SCAN": 19.0}}, {"charge": -3, "net_spin_μB": 0, "structure_in_HSE06": "One Si lies between the sites, with 3 O at 1.63 to 1.65 Å and 1 C at 1.78 Å. One F lies between the sites, with 1 Si at 1.68 Å. A 4-fold site of Si is empty, 1.44 Å from the Si, 3.73 Å from the F and 3.22 Å from the C.", "relaxation_energy_eV": {"HSE06": 2.85, "DD-r²SCAN": 2.87, "HISS": 2.93, "r²SCAN": 2.75}, "phonon_energy_meV": {"HSE06": 58, "DD-r²SCAN": 59, "HISS": 59, "r²SCAN": 58}, "Huang_Rhys_factor": {"HSE06": 46.0, "DD-r²SCAN": 45.0, "HISS": 47.0, "r²SCAN": 44.0}}], "electron_capture": {"reaction": "C_O–F_i(-2) + e⁻ → C_O–F_i(-3)", "centre": "repulsive", "energy_released_eV": {"HSE06": 1.55, "DD-r²SCAN": 2.24, "HISS": 1.78, "r²SCAN": 1.16}, "Marcus's_barrier_eV": {"HSE06": 0.04, "DD-r²SCAN": 0.0, "HISS": 0.03, "r²SCAN": 0.11}, "absorbed_light_that_frees_the_carrier_eV": {"HSE06": 3.06, "DD-r²SCAN": 3.94, "HISS": 3.42, "r²SCAN": 2.59}, "doubts_on_the_cross_section": "A point charge overstates the repulsion of so heavy or weakly screened a carrier.", "direct_multiphonon_cross_section_at_300_K_cm²": {"HSE06": "under 1e-24", "DD-r²SCAN": "under 1e-24", "HISS": "under 1e-24", "r²SCAN": "under 1e-24"}, "in_HSE06": {"coupling_eV_per_u½Å": 0.01, "coupling_taken_at": "C_O–F_i(-3)", "Sommerfeld_factor_at_300_K": 1.3e-08}}, "hole_capture": {"reaction": "C_O–F_i(-3) + h⁺ → C_O–F_i(-2)", "centre": "attractive", "energy_released_eV": {"HSE06": 6.27, "DD-r²SCAN": 8.34, "HISS": 7.19, "r²SCAN": 5.45}, "barrier_rests_on_an_extended_curve_in": "HSE06", "barrier_on_the_curves_eV": {"HSE06": "over 2.5", "DD-r²SCAN": "over 2.5", "HISS": "over 2.5", "r²SCAN": "over 2.5"}, "Marcus's_barrier_eV": {"HSE06": 1.92, "DD-r²SCAN": "over 2.5", "HISS": "over 2.5", "r²SCAN": 1.35}, "emitted_light_eV": {"HSE06": 4.76, "DD-r²SCAN": 6.64, "HISS": 5.56, "r²SCAN": 4.01}, "its_width_at_0_K_eV": {"HSE06": 0.54, "DD-r²SCAN": 0.54, "HISS": 0.54, "r²SCAN": 0.52}, "doubts_on_the_cross_section": "In HSE06 the capture releases over three times its relaxation energy, where one vibration gives far too little, and other routes usually take over. An attractive centre often captures much faster through its hydrogen-like states.", "direct_multiphonon_cross_section_at_300_K_cm²": {"HSE06": "under 1e-24", "DD-r²SCAN": "under 1e-24", "HISS": "under 1e-24", "r²SCAN": "under 1e-24"}, "in_HSE06": {"coupling_eV_per_u½Å": 0.011, "coupling_taken_at": "C_O–F_i(-2)", "Sommerfeld_factor_at_300_K": 190.0}}, "agreement_between_methods": {"the_level_lies": {"in the gap's upper half": "HSE06, DD-r²SCAN, HISS and r²SCAN"}, "the_lower_barrier_on_the_curves_is": {"the electron's": "HSE06, DD-r²SCAN, HISS and r²SCAN"}, "the_electron's_capture_is": {"not inverted": "HSE06, DD-r²SCAN, HISS and r²SCAN"}, "the_hole's_capture_is": {"inverted": "HSE06, DD-r²SCAN, HISS and r²SCAN"}, "range_of_λ_among_the_hybrids_as_percent_of_its_mean": 5}, "atoms_in_HSE06": {"orbital_that_takes_the_carrier": "By Löwdin's projections at x = 0.5 and one k-point, which can make like atoms differ, it has 74% on C1 (mostly p), 7% on Si2 (mostly p) and 6% on Si3 (mostly p), and 0% on the half of the atoms that is furthest from the defect.", "bonds_and_near_distances_that_change_most_Å_from_-2_to_-3": ["Si4–O1 1.637 → 3.249", "Si4–C1 3.319 → 1.781", "O1–Si5 1.599 → 1.529", "Si5–O4 1.618 → 1.674", "Si5–O2 1.611 → 1.666", "Si5–O3 1.613 → 1.658"], "columns": "atom | place at x = 0, in Å from the defect's middle | move to x = 1, in Å | moments at x = 0 and 1, in μB | Bader charges likewise", "nearest_atoms": ["F1 | 0.46 -0.93 -0.84 | 0.23 -0.41 -0.33 | 0.03 0.00 | -0.89 -0.90", "C1 | -0.46 0.93 0.84 | 0.14 -0.08 -0.19 | 0.65 0.00 | -2.13 -2.88", "Si1 | -0.86 -1.78 -1.48 | 0.01 -0.13 -0.06 | 0.01 0.00 | 3.36 3.35", "Si2 | 0.49 0.03 1.99 | 0.05 0.01 -0.06 | 0.10 0.00 | 3.20 3.22", "Si3 | -2.00 0.38 0.23 | 0.08 -0.06 -0.06 | 0.11 0.00 | 3.21 3.23", "Si4 | 1.38 2.23 -1.60 | -0.79 -0.59 0.94 | 0.00 0.00 | 3.35 3.23", "O1 | 2.37 2.85 -2.75 | 0.09 -0.16 -0.35 | 0.00 0.00 | -1.68 -1.61", "Si5 | 2.90 4.20 -3.42 | -0.01 -0.09 -0.04 | 0.00 0.00 | 3.35 3.30", "O2 | 3.03 5.32 -2.27 | -0.08 -0.07 0.02 | 0.00 0.00 | -1.68 -1.68", "O3 | 4.34 3.94 -4.10 | 0.09 0.27 0.03 | 0.00 0.00 | -1.68 -1.69", "O4 | 1.90 4.74 -4.56 | 0.05 0.12 -0.05 | 0.00 0.00 | -1.68 -1.68"]}, "curves_in_HSE06": {"columns": "x | Q in u½Å | the cell's energy in eV above its own minimum, of C_O–F_i(-2) | of C_O–F_i(-3). Brackets mark a point that the curve leaves out, as one charge's electrons are changing their state there or before it, and a dash one that wasn't obtained.", "points": ["-0.19 | -1.86 | 2.659 | 5.481", "-0.15 | -1.47 | 1.448 | 4.214", "-0.11 | -1.04 | 0.625 | 3.326", "-0.08 | -0.74 | 0.286 | 2.937", "0.00 | 0.00 | 0.000 | 2.514", "0.10 | 0.98 | 0.293 | 2.590", "0.20 | 1.97 | 0.861 | 2.893", "0.30 | 2.95 | 1.401 | 3.122", "0.40 | 3.93 | 1.750 | 3.124", "0.50 | 4.92 | 1.842 | 2.845", "0.60 | 5.90 | 1.693 | 2.313", "0.70 | 6.88 | 1.392 | 1.615", "0.80 | 7.86 | 1.075 | 0.880", "0.90 | 8.85 | 0.924 | 0.268", "1.00 | 9.83 | 1.174 | 0.000", "1.08 | 10.58 | 1.840 | 0.225", "1.12 | 11.02 | 2.512 | 0.633", "1.17 | 11.53 | (3.591) | 1.442", "1.22 | 12.00 | (5.020) | 2.653"]}, "host_crystal": {"primitive_cell_Å": ["4.9192 0.0000 0.0000", "-2.4596 4.2602 0.0000", "0.0000 0.0000 5.4160"], "supercell_matrix": [[-2, 1, 0], [-2, -3, 0], [2, 1, 2]], "nearest_image_Å": 13, "means_over_directions_in_r²SCAN": {"optical_permittivity": 2.4, "static_permittivity": 4.5, "mean_longitudinal_optical_phonon_meV": 124}, "masses_of_one_band_and_valley_in_HSE06": {"electron": {"density_of_states": 0.49, "harmonic_mean": 0.49}, "hole": {"density_of_states": 4.2, "harmonic_mean": 3.0}}}, "notes_on_the_results": {"notes_with_values_in_HSE06_unless_they_name_another_method": ["C_O–F_i(-2) is never the lowest charge (a negative U), by at least 0.66 eV: -1 and -3 are equal at 6.26 eV from the valence band's edge.", "This C_O–F_i(-3) lies 0.66 eV above the lowest that was found at that charge, and so is metastable. The level between the two charges' lowest states is at 5.61 eV from the valence band's edge.", "The search for starts, in HSE06 or r²SCAN, met a state a little under its own lowest C_O–F_i(-3), at this charge or another, in which the host had rearranged further or another defect had formed. That state wasn't taken as a start.", "In C_O–F_i(-3) the parts have moved apart.", "In the search for starts this pair at -2 and -3 lay above its separated parts at every Fermi level, so there it isn't bound, and would last only while they can't move.", "In HSE06, DD-r²SCAN, HISS and r²SCAN the charge correction of C_O–F_i(-3) is large or fits poorly, so the level is less sure.", "In HSE06, DD-r²SCAN, HISS and r²SCAN a curve has a hump between the minima, so the straight line is a poor path, and its barriers, phonon energies and cross-sections may be far off.", "A level that involves a strongly relaxed state can depend on the cell. "]}, "run_times": ["HSE06 relaxation and search for lower electronic states in our DFT code, 4 runs (145 atoms): 17 to 21 s each on one H100.", "HSE06 in our DFT code: both charges' relaxations, the points of both curves, and the searches for lower electronic states (145 atoms): 185 s on one H100.", "HSE06 relaxation of the perfect supercell, and band edges in the primitive cell, in our DFT code (144 atoms): 15 s on one H200.", "HSE06 electron–phonon couplings with the band edges in our DFT code (145 atoms): 120 s on one H100.", "DD-r²SCAN in our DFT code: both charges' relaxations, the points of both curves, and the searches for lower electronic states (145 atoms): 345 s on one H100.", "DD-r²SCAN relaxation of the perfect supercell, and band edges in the primitive cell, in our DFT code (144 atoms): 16 s on one H200.", "HISS in our DFT code: both charges' relaxations, the points of both curves, and the searches for lower electronic states (145 atoms): 219 s on one H100.", "HISS relaxation of the perfect supercell, and band edges in the primitive cell, in our DFT code (144 atoms): 24 s on one H200.", "r²SCAN in our DFT code: both charges' relaxations, the points of both curves, and the searches for lower electronic states (145 atoms): 1,001 s on 32 vCPUs (Intel Xeon 6975P-C).", "r²SCAN relaxation of the perfect supercell, and band edges in the primitive cell, in our DFT code (144 atoms): 10 s on 32 vCPUs (AMD EPYC)."]}